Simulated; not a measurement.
{"formula": "MgFeRu4Ga2", "space_group": "P4/mmm", "property": "relaxed structure and formation energy", "method": {"name": "r²SCAN", "program": "dft", "known_error": "On magnetic metals in our tests, it missed measured formation enthalpies by 0.08 eV per atom and volumes by 2% on average. Its competing phases and elements may have used any of our builds. Put on one zero, their energies agreed within 0.13 meV per atom in nine of ten, but about one magnetic run in fifty ended in another state."}, "notes": ["A learned potential took the relaxation's first steps, and DFT finished it. No distortion of lower symmetry was looked for, except any that an order of spins or orbitals brings, so the crystal may be unstable against one.", "The hull is built from a list of measured and predicted phases of these elements, in the same method. Most of those were relaxed by a learned potential and then loosely by DFT, which in a few left the potential's cell as it was.", "In our tests the cohesive energies of 22 transition metals missed by 0.4 eV per atom on average, and a compound carries its elements' errors in proportion.", "The states at the Fermi level are averaged over about 0.1 eV.", "A label such as Ga1 counts that element's sites, in the structure's order.", "Our list of phases has no other structure of this formula, so none was compared.", "r²SCAN puts the magnetic metals Cr, Fe and Co too low in energy beside many of their compounds, so one that has been made can seem unstable, most of all where that element is among its competing phases. In our tests, the formation energies of CoSb, Co₂P, Zr₂Co, HfCo₂, FeGe, FeSi and Cr₃Si lay about 0.1 to 0.2 eV per atom above measured ones, but those of Pt's alloys with Cr or Fe (CrPt₃, FePt, FePt₃ and Fe₃Pt) lay about as far below.", "r²SCAN can give a metal moments that are too large, or that the real one lacks, and can choose the wrong order."], "structure": {"cell": {"a": 4.226, "c": 6.067}, "sites": [["Mg", "1a", 0, 0, 0], ["Fe", "1d", 0.5, 0.5, 0.5], ["Ru", "4i", 0, 0.5, 0.2615], ["Ga", "1b", 0, 0, 0.5], ["Ga", "1c", 0.5, 0.5, 0]], "relaxed_in": "r²SCAN", "before_relaxation": {"source": "a calculated one from the Open Quantum Materials Database", "space_group": "P4/mmm", "cell": {"a": 4.254, "c": 6.112}, "sites": [["Mg", "1a", 0, 0, 0], ["Fe", "1d", 0.5, 0.5, 0.5], ["Ru", "4i", 0, 0.5, 0.2623], ["Ga", "1b", 0, 0, 0.5], ["Ga", "1c", 0.5, 0.5, 0]]}}, "values": {"formation_energy_eV_per_atom": -0.183, "energy_above_hull_meV_per_atom": 45, "cohesive_energy_eV_per_atom": 4.84, "band_gap_eV": 0.0, "states_at_fermi_level_per_eV_per_atom": 0.78, "unenhanced_sommerfeld_coefficient_mJ_per_K2_per_mol_of_atoms": 1.85, "density_g_per_cm3": 9.56, "volume_Å3_per_atom": 13.54, "magnetic_order": "antiferromagnetic", "kind_of_order_is_decided_in_this_method": true, "net_moment_μB_per_formula_unit": 0.0, "dimensions_of_bonding": 3, "is_polar": false, "nearest_neighbours_Å": {"Fe–Ru": 2.56, "Ru–Ga": 2.56, "Mg–Ru": 2.64}, "neighbours": {"Mg": "8 Ru at 2.64 Å and 6 Ga (4 at 2.99 and 2 at 3.03 Å)", "Fe": "8 Ru at 2.56 Å and 6 Ga (4 at 2.99 and 2 at 3.03 Å)", "Ru": "2 Fe at 2.56 Å, 4 Ga (2 at 2.56 and 2 at 2.64 Å), 2 Mg at 2.64 Å and 6 Ru (1 at 2.89, 4 at 2.99 and 1 at 3.17 Å)", "Ga1": "8 Ru at 2.56 Å, 4 Fe at 2.99 Å and 2 Mg at 3.03 Å", "Ga2": "8 Ru at 2.64 Å, 4 Mg at 2.99 Å and 2 Fe at 3.03 Å"}, "lowest_mixture_of_other_formulas": [{"formula": "Ru2FeGa", "space_group": "Fm-3m", "share_of_atoms": 0.5, "formation_energy_eV_per_atom": -0.226, "structure_is_from": "the Materials Project"}, {"formula": "MgRu2Ga2", "space_group": "P4/mbm", "share_of_atoms": 0.312, "formation_energy_eV_per_atom": -0.324, "structure_is_from": "OQMD"}, {"formula": "Mg3Ru2", "space_group": "P4_132", "share_of_atoms": 0.104, "formation_energy_eV_per_atom": -0.138, "structure_is_from": "the Materials Project"}, {"formula": "Ru", "share_of_atoms": 0.083}], "energy_above_that_mixture_meV_per_atom": 45}, "notes_on_the_results": {"notes": ["The formation energy is relative to hcp Mg, ferromagnetic bcc Fe, hcp Ru and α-Ga."]}, "run_times": {"relaxation_and_ground_state": ["The learned potential PET-OMat, first guess at the structure, which DFT may not use (8 atoms): 9 s on 4 vCPUs (Intel Xeon).", "r²SCAN single point, 9 runs: from 6 s (8 atoms, 294 k-points, light settings) to 45 s (8 atoms, 810 k-points, spin-polarised) on 4 vCPUs (AMD EPYC), summing to 2.2 min.", "r²SCAN single point, 3 runs (16 atoms, spin-polarised): from 9 s (150 k-points, light settings) to 22 s (384 k-points) on 16 vCPUs, summing to 42 s.", "r²SCAN relaxation, 3 runs (spin-polarised): from 7 s (8 atoms, 384 k-points, 6 steps) to 19 s (16 atoms, 180 k-points, 4 steps) on 16 vCPUs (AMD EPYC), summing to 37 s.", "r²SCAN single point with band energies (16 atoms, 384 k-points, bands at 168 k-points, spin-polarised): 38 s on 16 vCPUs (AMD EPYC).", "Together these used 41 vCPU-minutes."]}}